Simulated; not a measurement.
{"formula": "Ba2Au4Sn3Sb", "space_group": "P-4m2", "property": "Mössbauer parameters", "of": {"nucleus": "197Au"}, "method": {"name": "r²SCAN", "program": "dft", "known_error": "Those of linear gold(I) were 11 to 38% too small, and those of square-planar gold(III) up to 1.9 mm/s off, most of all where the measured one is near zero."}, "notes": ["Spin–orbit coupling is left out, which can move the gradients at and beside Au, Sn and Sb. In our tests it moved some heavy elements' by next to nothing, and Bi's in Bi₂Se₃ by over half.", "The line was fitted to shifts from −1.47 to +2.45 mm/s, so one outside that range may be further off."], "caution": "Some of these results are doubtful; see the notes after them.", "values": {"sites": {"Au1": {"isomer_shift_mm_per_s": null, "quadrupole_splitting_mm_per_s": -0.64, "Vzz_1e21_V_per_m2": -6.03, "asymmetry": 0, "Vzz_axis": "along c"}, "Au2": {"isomer_shift_mm_per_s": null, "quadrupole_splitting_mm_per_s": -0.72, "Vzz_1e21_V_per_m2": -6.76, "asymmetry": 0, "Vzz_axis": "along c"}, "Au3": {"isomer_shift_mm_per_s": null, "quadrupole_splitting_mm_per_s": -0.46, "Vzz_1e21_V_per_m2": -4.27, "asymmetry": 0.3, "Vzz_axis": "along c (towards a neighbouring Sn)"}}}, "structure": {"cell": {"a": 4.879, "c": 11.147}, "sites": [["Ba", "2g", 0, 0.5, 0.2428], ["Au", "1a", 0, 0, 0], ["Au", "1b", 0.5, 0.5, 0], ["Au", "2g", 0, 0.5, 0.6313], ["Sn", "1c", 0.5, 0.5, 0.5], ["Sn", "2g", 0, 0.5, 0.8771], ["Sb", "1d", 0, 0, 0.5]], "relaxed_in": "r²SCAN", "starting_structure": "a calculated one from the Alexandria database"}, "ground_state": {"method": "r²SCAN", "program": "dft", "energy_above_hull_meV_per_atom": 29, "magnetic_order": "none"}, "notes_on_the_results": {"notes": ["The parameters are for atoms at rest. Velocities are for the γ ray of 77.3 keV. The splitting has the sign of eQVzz, for the ground level's tabulated quadrupole moment Q of +547 mb (Stone, IAEA, INDC(NDS)-0833, 2021). A site's number counts its element's sites in the structure's order.", "At Au1 the isomer shift comes out as +3.09 mm/s.", "At Au1, a coarser mesh of k-points changes the quadrupole splitting by 0.03 mm/s.", "At Au2 the isomer shift comes out as +3.07 mm/s.", "At Au2, a coarser mesh of k-points changes the quadrupole splitting by 0.09 mm/s.", "At Au3 the isomer shift comes out as +3.05 mm/s.", "By Löwdin's projections in the DFT code, Au1's d orbitals hold 9.66 electrons, and dxy + dx²−y² − (dxz + dyz)/2 − dz² is 0.00, with z along the axis of Vzz; Au2's d orbitals hold 9.66 electrons, and dxy + dx²−y² − (dxz + dyz)/2 − dz² is 0.00, with z along the axis of Vzz; Au3's d orbitals hold 9.63 electrons, and dxy + dx²−y² − (dxz + dyz)/2 − dz² is 0.00, with z along the axis of Vzz. These counts move charge from anions to cations, so they compare only between sites with like neighbours, and to about 0.03 electron. A positive imbalance makes Vzz more positive, but uneven p orbitals, which aren't counted, often outweigh it.", "The isomer shift is against a source in Pt, from the density at the nucleus by a straight line that is fitted to the measured shifts of 12 sites. It misses those by nearly a fifth of their range, so the shift isn't given as a value."]}, "run_times": {"this_property": ["r²SCAN single point with electric field gradients (10 atoms, 1,440 k-points): 3.6 min on 4 vCPUs (Intel Xeon).", "r²SCAN single point with electric field gradients on a coarser k-mesh as a check (10 atoms, 648 k-points): 77 s on 4 vCPUs (Intel Xeon).", "r²SCAN single point (10 atoms, 300 k-points): 50 s on 4 vCPUs (AMD EPYC).", "Together these used 23 vCPU-minutes."]}}